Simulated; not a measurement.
{"formula": "C24H34Cl4N2O4Ti", "space_group": "P-1", "property": "relaxed structure and formation energy", "method": {"name": "r²SCAN+rVV10", "program": "dft", "known_error": "On molecular and organic crystals with hydrogen in our tests, none with a Hubbard U, it put 14 formation energies 0.1 eV per atom below their measured enthalpies, and made volumes 5% too small, on average. Its competing phases and elements may have used any of our builds. Put on one zero, their energies agreed within 0.13 meV per atom in nine of ten, but about one magnetic run in fifty ended in another state."}, "notes": ["The hull is built from a list of measured and predicted phases of these elements, in the same method. Most of those were relaxed by a learned potential and then loosely by DFT, which in a few left the potential's cell as it was.", "In our tests the cohesive energies of 22 transition metals missed by 0.4 eV per atom on average, and a compound carries its elements' errors in proportion.", "The formation energy leaves out zero-point energy, which matters with so much hydrogen, and in our tests those of compounds rich in N–H bonds lay 0.06 to 0.19 eV per atom below their measured enthalpies.", "The cohesive energy is relative to free atoms, and not to free molecules.", "An organic compound can lie far above the hull and still keep, since its bonds change only over high barriers.", "The groups are judged by their atoms' distances, and leave out bonds to metals.", "A label such as H1 counts that element's sites, in the structure's order.", "Our list of phases has no other structure of this formula, so none was compared.", "In a crystal of molecules, the gap in r²SCAN+rVV10 was typically 35 to 45% narrower than by G₀W₀ in our tests."], "structure": {"cell": {"a": 8.367, "b": 9.444, "c": 10.092, "alpha": 85.93, "beta": 66.63, "gamma": 66.55}, "sites": [["N", "2i", 0.2226, 0.2072, 0.1771], ["H", "2i", 0.0399, 0.2527, 0.7506], ["H", "2i", 0.0533, 0.0758, 0.39], ["H", "2i", 0.1386, 0.105, 0.5173], ["H", "2i", 0.1227, 0.4632, 0.6209], ["H", "2i", 0.1629, 0.1443, 0.1499], ["H", "2i", 0.2097, 0.7503, 0.3253], ["H", "2i", 0.2169, 0.3976, 0.3727], ["H", "2i", 0.267, 0.7764, 0.4723], ["H", "2i", 0.2698, 0.5966, 0.7074], ["H", "2i", 0.3222, 0.3761, 0.1201], ["H", "2i", 0.3337, 0.586, 0.3978], ["H", "2i", 0.3314, 0.5209, 0.9282], ["H", "2i", 0.3593, 0.2466, 0.443], ["H", "2i", 0.3907, 0.9194, 0.23], ["H", "2i", 0.4614, 0.2808, 0.2616], ["H", "2i", 0.4431, 0.9931, 0.8275], ["H", "2i", 0.4719, 0.9631, 0.3539], ["Ti", "1a", 0, 0, 0], ["C", "2i", 0.0977, 0.1544, 0.4278], ["C", "2i", 0.1056, 0.3105, 0.7875], ["C", "2i", 0.1388, 0.2664, 0.9129], ["C", "2i", 0.1543, 0.4269, 0.7151], ["C", "2i", 0.2242, 0.704, 0.4247], ["C", "2i", 0.2228, 0.3434, 0.9636], ["C", "2i", 0.238, 0.5027, 0.7633], ["C", "2i", 0.2586, 0.3096, 0.0915], ["C", "2i", 0.2714, 0.4608, 0.8866], ["C", "2i", 0.2715, 0.1643, 0.3046], ["C", "2i", 0.3303, 0.2811, 0.3467], ["C", "2i", 0.4329, 0.0023, 0.2624], ["O", "2i", 0.0525, 0.6968, 0.5258], ["O", "2i", 0.0944, 0.1568, 0.9843], ["Cl", "2i", 0.1659, 0.927, 0.7479], ["Cl", "2i", 0.2686, 0.8193, 0.0393]], "relaxed_in": "r²SCAN+rVV10", "before_relaxation": {"source": "a measured one from the Crystallography Open Database", "space_group": "P-1", "cell": {"a": 8.359, "b": 9.533, "c": 10.163, "alpha": 86.07, "beta": 67.24, "gamma": 67.19}, "sites": [["N", "2i", 0.2227, 0.2061, 0.1789], ["H", "2i", 0.0526, 0.2571, 0.7541], ["H", "2i", 0.0548, 0.0858, 0.3956], ["H", "2i", 0.13, 0.114, 0.5105], ["H", "2i", 0.1305, 0.453, 0.636], ["H", "2i", 0.175, 0.154, 0.157], ["H", "2i", 0.203, 0.7461, 0.3434], ["H", "2i", 0.2325, 0.3792, 0.3702], ["H", "2i", 0.26, 0.7653, 0.4723], ["H", "2i", 0.2654, 0.5813, 0.7214], ["H", "2i", 0.317, 0.3633, 0.1186], ["H", "2i", 0.3191, 0.5982, 0.4023], ["H", "2i", 0.324, 0.5103, 0.9265], ["H", "2i", 0.3659, 0.2468, 0.4314], ["H", "2i", 0.3849, 0.9317, 0.2393], ["H", "2i", 0.4462, 0.2798, 0.2672], ["H", "2i", 0.4606, 0.9947, 0.8163], ["H", "2i", 0.4646, 0.9682, 0.3471], ["Ti", "1a", 0, 0, 0], ["C", "2i", 0.0978, 0.1553, 0.4279], ["C", "2i", 0.1074, 0.3076, 0.7903], ["C", "2i", 0.1409, 0.2637, 0.9143], ["C", "2i", 0.1539, 0.4243, 0.7203], ["C", "2i", 0.2212, 0.702, 0.4291], ["C", "2i", 0.222, 0.3409, 0.9671], ["C", "2i", 0.2345, 0.5011, 0.7706], ["C", "2i", 0.2593, 0.3064, 0.0942], ["C", "2i", 0.2683, 0.459, 0.8922], ["C", "2i", 0.2719, 0.1629, 0.3063], ["C", "2i", 0.3347, 0.2774, 0.3474], ["C", "2i", 0.4294, 0.0026, 0.2654], ["O", "2i", 0.0488, 0.697, 0.5297], ["O", "2i", 0.0982, 0.1518, 0.985], ["Cl", "2i", 0.1586, 0.929, 0.7513], ["Cl", "2i", 0.2656, 0.8207, 0.0388]]}}, "values": {"formation_energy_eV_per_atom": -0.345, "energy_above_hull_meV_per_atom": 159, "cohesive_energy_eV_per_atom": 4.63, "band_gap_eV": 2.07, "gap_is_direct": false, "least_direct_gap_eV": 2.15, "density_g_per_cm3": 1.5, "volume_Å3_per_atom": 9.68, "magnetic_order": "none", "covalent_groups_of_non_metals_per_formula_unit": {"C12H17NO2": 2}, "dimensions_of_bonding": 0, "is_polar": false, "nearest_neighbours_Å": {"N–H": 1.02, "H–C": 1.08, "N–C": 1.3, "C–O": 1.31, "C–C": 1.38, "Ti–O": 1.91, "Ti–Cl": 2.36}, "neighbours": {"N": "1 H at 1.02 Å and 2 C at 1.30 and 1.48 Å (C–N–C 127°)", "H1, H2, H3, H4, H6, H7, H8, H9, H10, H11, H12, H13, H14, H15, H16 and H17": "1 C at 1.08 to 1.10 Å", "H5": "1 N at 1.02 Å, facing 1 O at 1.95 Å (N–H···O 129°)", "Ti": "2 O at 1.91 Å (180° apart) and 4 Cl (2 at 2.36 and 2 at 2.38 Å) [TiO₂Cl₄ octahedron]", "C1": "2 H at 1.10 Å (108° apart), 1 O at 1.41 Å and 1 C at 1.52 Å (O–C–C 110°)", "C2, C4, C7 and C9": "1 H at 1.08 to 1.09 Å and 2 C at 1.38 to 1.41 Å (C–C–C 119 to 122°)", "C3": "1 O at 1.31 Å and 2 C at 1.40 and 1.42 Å", "C5": "3 H (1 at 1.09 and 2 at 1.10 Å) and 1 O at 1.42 Å", "C6": "3 C (1 at 1.41 and 2 at 1.42 Å)", "C8": "1 H at 1.08 Å, 1 N at 1.30 Å and 1 C at 1.42 Å (N–C–C 126°)", "C10": "1 N at 1.48 Å and 3 C (2 at 1.52 and 1 at 1.53 Å)", "C11 and C12": "3 H at 1.09 Å and 1 C at 1.52 to 1.53 Å", "O1": "2 C at 1.41 and 1.42 Å (112° apart)", "O2": "1 C at 1.31 Å and 1 Ti at 1.91 Å (C–O–Ti 149°)", "Cl1 and Cl2": "1 Ti at 2.36 to 2.38 Å"}, "lowest_mixture_of_other_formulas": [{"formula": "CH4", "space_group": "I-43m", "share_of_atoms": 0.362, "formation_energy_eV_per_atom": -0.258, "structure_is_from": "the Materials Project"}, {"formula": "C", "share_of_atoms": 0.275}, {"formula": "NH4Cl", "space_group": "P-43m", "share_of_atoms": 0.174, "formation_energy_eV_per_atom": -0.706, "structure_is_from": "the Materials Project"}, {"formula": "TiCl4·5H2O", "space_group": "C2/c", "share_of_atoms": 0.097, "formation_energy_eV_per_atom": -1.317, "structure_is_by_analogy": true}, {"formula": "TiCl4·8H2O", "space_group": "C2/c", "share_of_atoms": 0.07, "formation_energy_eV_per_atom": -1.243, "structure_is_by_analogy": true}, {"formula": "TiO2", "space_group": "Pbcn", "share_of_atoms": 0.022, "formation_energy_eV_per_atom": -3.38, "structure_is_from": "the Materials Project"}], "energy_above_that_mixture_meV_per_atom": 159}, "measured": ["Measured at 100 K: a = 8.359 Å, b = 9.533 Å, c = 10.163 Å, α = 86.07°, β = 67.24° and γ = 67.19° (Suttil et al., Dalton transactions, 2013; COD 7021372). The relaxed volume is 2.5% smaller. In the measured cell, the relaxed fractional coordinates put every atom but H within 0.08 Å of its measured place, and every H within 0.20 Å. A measured place of H is often rough, above all where it was found with X-rays, which hardly see H and put it too near the atom that it is bonded to."], "notes_on_the_results": {"notes": ["DFT reaches this structure both by itself and after a learned potential has taken the relaxation's first steps. No distortion of lower symmetry was looked for, except any that an order of spins or orbitals brings, so the crystal may be unstable against one.", "The strongest bonds, judged by their lengths, form separate TiC₂₄O₄N₂H₃₄Cl₄ groups, and the shortest contact between those is H–O at 2.29 Å. Between atoms other than H it is C–O at 3.12 Å.", "The formation energy is relative to N₂ molecules, H₂ molecules, ω-Ti (lower in r²SCAN+rVV10 than its usual form), graphite, O₂ molecules and Cl₂ molecules.", "The TiO₂ in the mixture lies 9 meV per atom below its usual form, which is in space group P4_2/mnm (COD 9001681).", "No moments survive from a start with parallel spins.", "The band gap is indirect, from the zone-boundary point k = (0.5, 0.5, 0.5) to the zone-boundary point k = (0.5, 0, 0). The least direct gap lies at the zone-boundary point k = (0.5, 0.5, 0). Here k is in the reciprocal axes of the conventional cell."]}, "run_times": {"relaxation_and_ground_state": ["The learned potential PET-MAD, first guess at the structure, which DFT may not use (69 atoms): 66 s on 4 vCPUs (AMD EPYC).", "r²SCAN+rVV10 single point, 2 runs (69 atoms, 18 k-points, spin-polarised): 11 to 17 s each on 16 vCPUs (AMD EPYC).", "r²SCAN+rVV10 relaxation, 3 runs (69 atoms): from 29 s (18 k-points, 13 steps) to 41 s (75 k-points, 2 steps) on 16 vCPUs, summing to 1.8 min.", "r²SCAN+rVV10 single point with band energies, 3 runs (69 atoms, 18 k-points): from 15 s (bands at 70 k-points) to 23 s (bands at 63 k-points) on 16 vCPUs (AMD EPYC), summing to 57 s.", "Together these used 56 vCPU-minutes."]}}